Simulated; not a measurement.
{"formula": "Ti2MnNiIr2Ga2", "space_group": "P-4m2", "property": "electric field gradients and quadrupole couplings", "method": {"name": "r²SCAN", "program": "our DFT code", "known_error": "These runs use our DFT code's usual PAW data, as the ground state did."}, "notes": ["The gradients are for atoms at rest. Vzz is the tensor's principal value of largest size. A coupling is the size of eQVzz/h, for the isotope's tabulated quadrupole moment Q (Stone, IAEA, INDC(NDS)-0833, 2021). A site's number counts its element's sites in the structure's order.", "Spin–orbit coupling is left out, which can move the gradients at and beside Ir. In our tests it moved some heavy elements' by next to nothing, and Bi's in Bi₂Se₃ by over half.", "The gradients are those of the magnetic state, whose order, uneven filling of the orbitals or slight distortion can give a site a gradient or an asymmetry that the structure's symmetry forbids. Where it makes a site's atoms differ, the largest is given. An NQR line leaves out the hyperfine field of that order, which would split it.", "The remaining notes are on the crystal's structure and ground state.", "r²SCAN can give a metal moments that are too large, or that the real one lacks, and can choose the wrong order."], "caution": "Some of these results are doubtful; see the notes after them.", "structure": {"cell": {"a": 4.011, "c": 6.924}, "sites": [["Ti", "2g", 0, 0.5, 0.2606], ["Mn", "1a", 0, 0, 0], ["Ni", "1c", 0.5, 0.5, 0.5], ["Ir", "1b", 0.5, 0.5, 0], ["Ir", "1d", 0, 0, 0.5], ["Ga", "2g", 0, 0.5, 0.7435]], "relaxed_in": "r²SCAN", "starting_structure": "a calculated one from the Open Quantum Materials Database"}, "values": {"sites": {"Ti": {"Vzz_1e21_V_per_m2": 0.87, "asymmetry": 0.13, "isotope": "49Ti", "quadrupole_coupling_size_MHz": 5.22, "highest_NQR_line_MHz": 1.12}, "Mn": {"Vzz_1e21_V_per_m2": 1.97, "asymmetry": 0.0, "isotope": "55Mn", "quadrupole_coupling_size_MHz": 15.8, "highest_NQR_line_MHz": 4.73}, "Ni": {"Vzz_1e21_V_per_m2": -2.55, "asymmetry": 0.0, "isotope": "61Ni", "quadrupole_coupling_size_MHz": 10.0, "highest_NQR_line_MHz": 5.0}, "Ir1": {"Vzz_1e21_V_per_m2": 5.81, "asymmetry": 0.0, "Vzz_axis": "along c", "isotope": "191Ir", "quadrupole_coupling_size_MHz": 115, "highest_NQR_line_MHz": 57.3}, "Ir2": {"Vzz_1e21_V_per_m2": -4.46, "asymmetry": 0.0, "Vzz_axis": "along c", "isotope": "191Ir", "quadrupole_coupling_size_MHz": 87.9, "highest_NQR_line_MHz": 44.0}, "Ga": {"Vzz_1e21_V_per_m2": -2.55, "asymmetry": 0.93, "isotope": "69Ga", "quadrupole_coupling_size_MHz": 10.6, "highest_NQR_line_MHz": 5.99}}}, "ground_state": {"method": "r²SCAN", "program": "our DFT code", "energy_above_hull_meV_per_atom": 44, "magnetic_order": "ferrimagnetic"}, "notes_on_the_results": {"notes": ["By Löwdin's projections in our DFT code, Ir1's d orbitals hold 8.06 electrons, and dxy + dx²−y² − (dxz + dyz)/2 − dz² is +0.02, with z along the axis of Vzz; Ir2's d orbitals hold 8.04 electrons, and dxy + dx²−y² − (dxz + dyz)/2 − dz² is −0.01, with z along the axis of Vzz. These counts move charge from anions to cations, so they compare only between sites with like neighbours, and to about 0.03 electron. A positive imbalance makes Vzz more positive, but uneven p orbitals, which aren't counted, often outweigh it.", "The gradient at Ir1 and Ir2 is less sure than the known error says.", "The gradient at Ni is less sure than the known error says. In our repeats of gradients over 0.3 × 10²¹ V/m² that passed our other checks, our DFT code's and VASP's sizes differed by over a quarter at 17 of 48 sites of Ni, against 4% of the sites of most other elements.", "At Ti, Mn, Ni and Ga, a coarser mesh of k-points may change the gradient by up to a quarter, or by 0.04 × 10²¹ V/m² where it is small.", "Where the asymmetry is near 1, Vzz's sign and axis say little.", "The remaining notes are on the crystal's structure and ground state.", "The crystal's relaxation moved far from the starting structure."]}, "run_times": {"this_property": ["Our DFT code, r²SCAN single point with electric field gradients (8 atoms, 3,584 k-points, spin-polarised): 44 s on 16 vCPUs (Intel Xeon).", "Our DFT code, r²SCAN single point with electric field gradients on a coarser k-mesh as a check (8 atoms, 1,690 k-points, spin-polarised): 6.5 min on 4 vCPUs (Intel Xeon).", "Our DFT code, r²SCAN single point (8 atoms, 720 k-points, spin-polarised): 1.8 min on 4 vCPUs (AMD EPYC).", "Together these used 45 vCPU-minutes."]}}